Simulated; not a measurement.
{"fragment": "CH2C(CH2)OH", "formula": "C3H5O", "face": "Ni(111)", "about": "Part of a network of reactions for the thermal atomic layer deposition of Ni on itself. The slab was cut from the crystal at rev-vdW-DF2's lattice (a = 3.497 Å), and is 6.1 Å thick, with its lowest 50% of atoms held. It's a magnet in rev-vdW-DF2, with up to 0.7 μB on an atom, and the learned potentials that proposed its structures take no spin. In rev-vdW-DF2's tests of this slab with Cl, CO and an adatom, a finer k-mesh than the energies' moved an energy of adsorption by up to 0.01 eV (0.8%), a wider cell (where the site was the same) by 0.007 eV (0.4%), and more held layers by 0.01 eV (0.6%), where the percentages are of those energies' mean size. r²SCAN+rVV10 makes the clean slab a stronger magnet than rev-vdW-DF2 does (0.81 μB an atom against 0.65), and can stand apart on it: counted from CH₄ and H₂, it puts a C atom 0.48 eV higher, against at most 0.13 on the pure metals without spin.", "method": "Plane-wave PAW DFT. rev-vdW-DF2 made the structures and vibrations, from starts that learned potentials proposed, and r²SCAN+rVV10, optB88-vdW and RPBE are single points on those structures. optB88-vdW is close kin to rev-vdW-DF2, so their agreement shows little, and RPBE has no dispersion, so it binds large fragments too weakly. A star marks what is adsorbed. Each fragment is alone in its cell on a clean face, where a film that grows is crowded and rough. Energies are electronic, with no zero-point energy unless they say so. The slab is Ni64, with its lowest 32 atoms held, in a cell of 0.85 nm² by 22.5 Å, with a dipole correction. Its k-mesh is 2×2 shifted for structures and 3×3 shifted for energies, which are extrapolated from a Gaussian smearing of 0.2 eV. Each energy had a search for lower electronic states. rev-vdW-DF2's also tested for a magnet, and the other methods have spin only where it found one. Free molecules and solids were relaxed in rev-vdW-DF2 too, in cells and meshes of their own, and each method has one cutoff for them and the slab. Atoms count as bonded within 1.22 times the sum of their covalent radii plus 0.1 Å, and hollows of different stacking aren't told apart. Wavenumbers are with the slab held still, so by the reduced mass the stretch of a bond to one of its atoms is too low, by up to about half where that atom is much the lighter.", "search": "The learned potential PET-MAD relaxed 112 starts, which were made by docking it at random sites. It then tried 64 changes to the lowest. Another learned potential relaxed 144 more starts. DFT relaxed 5 of the proposed structures.", "known_errors": ["Against 9 binding energies of H, O and small molecules on Ru, Rh and Ir, derived from measurements, the mean absolute error was 0.33 eV (29% of the mean size) in rev-vdW-DF2, 0.49 (43%) in r²SCAN+rVV10, 0.33 (29%) in optB88-vdW and 0.29 (25%) in RPBE. In rev-vdW-DF2, all of them were too strong. RPBE's error is mostly that of NH₃ and two alkanes, which it binds too weakly or not at all. In rev-vdW-DF2, 7 differences between them of over 0.2 eV (0.61 on average) were 25% off, and 100% had the right sign. So rev-vdW-DF2 missed our pass mark (0.2 eV and 25%, with differences under 50% off and 85% right in sign). Trends between faces are barely tested. No measured case had a halogen, a precursor or a large ligand, or was on Mo or a compound.", "A random 75 early fragments were searched again, about three times as hard and from another seed. In rev-vdW-DF2 that found a state over 0.1 eV lower (3% of a mean formation energy) in 6 of them, by at most 0.8 eV. The larger ones among them had had about 50 to 65 starts on PET-MAD, where later ones have 112."], "first_starts_that_became_something_else_on_PET-MAD": {"CH2CH2COH*": 1}, "formation_energy_eV": {"reaction": "3 CH4(g) + H2O(g) → CH2C(CH2)OH* + 4.5 H2(g)", "rev-vdW-DF2": 2.57, "r²SCAN+rVV10": 2.75, "optB88-vdW": 2.67, "RPBE": 4.26, "range": "1.69 eV, 55% of their mean size (0.18 eV without RPBE)", "signs": "agree"}, "in_rev-vdW-DF2": {"bonded": "C to 3 Ni (×2); C to 1 Ni", "bonds_to_the_slab_Å": {"C1–Ni(s)": [2.16, 2.2, 2.3], "C4–Ni(s)": [1.98], "C5–Ni(s)": [2.15, 2.2, 2.21]}, "own_bonds_Å": {"C1–H2": 1.13, "C1–H3": 1.1, "C1–C4": 1.45, "C4–C5": 1.46, "C5–H6": 1.11, "C5–H7": 1.13, "C4–O8": 1.36, "O8–H9": 0.98}, "bader_charge_e": -0.35, "bader_charges_e": {"C1": -0.24, "H2": 0.04, "H3": 0.07, "C4": 0.47, "C5": -0.26, "H6": 0.05, "H7": 0.04, "O8": -1.07, "H9": 0.56}, "work_function_eV": {"clean": 5.33, "with_it": 4.54}, "d_band_centre_of_the_bonded_atoms_when_clean_eV": -1.46, "moment_of_the_cell_μB": {"clean": 41.45, "with_it": 40.29}, "largest_move_of_a_slab_atom_Å": 0.07, "wavenumbers_cm-1": "70 105 171 192 256 294 394 442 485 547 582 617 812 930 988 997 1018 1126 1257 1297 1347 1392 2595 2671 2914 2943 3538", "poses_and_their_eV_above_it_on_the_structures_mesh": [["C to 3 Ni (×2); C to 1 Ni", 0.0], ["C to 3 Ni (×2); C to 1 Ni", 0.04], ["C to 1 Ni (×3)", 0.1]], "structure_Å": "C1 0.00 0.00 1.73; H2 0.97 0.53 1.94; H3 -0.82 0.52 2.25; C4 0.06 -1.42 2.03; C5 1.24 -2.21 1.69; H6 1.30 -3.18 2.22; H7 2.20 -1.64 1.88; O8 -0.95 -1.93 2.79; H9 -0.99 -2.90 2.68; Ni(s) 1.18 0.65 0.04; Ni(s) -0.09 -1.56 0.06; Ni(s) -1.30 0.61 0.07; Ni(s) 2.45 -1.56 0.04; Ni(s) 1.18 -3.69 0.06"}, "run_times": ["a search for a fragment's poses with the learned potential PET-MAD (73 atoms): 442 s on 16 vCPUs (AMD EPYC).", "relaxations with a learned potential, and not DFT (73 atoms): 17 s on one shared H100.", "rev-vdW-DF2 relaxation of a slab, 6 runs (64 to 73 atoms): 78 to 593 s each on 16 vCPUs (AMD EPYC, Intel Xeon).", "rev-vdW-DF2 single point on a slab, with a search for lower electronic states, 4 runs (64 to 73 atoms): 145 to 215 s each on 16 vCPUs (AMD EPYC, Intel Xeon).", "r²SCAN+rVV10 single point on a slab, with a search for lower electronic states, 2 runs (64 to 73 atoms): 503 to 550 s each on 16 vCPUs (AMD EPYC, Intel Xeon).", "optB88-vdW single point on a slab, with a search for lower electronic states, 2 runs (64 to 73 atoms): 158 to 321 s each on 16 vCPUs (AMD EPYC, Intel Xeon).", "RPBE single point on a slab, with a search for lower electronic states, 2 runs (64 to 73 atoms): 316 to 510 s each on 16 vCPUs (Intel Xeon).", "rev-vdW-DF2 force constants of an adsorbate by finite differences in the DFT code, 2 runs (73 atoms): 741 to 938 s each on 16 vCPUs (AMD EPYC, Intel Xeon)."]}